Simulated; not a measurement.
{"formula": "K2ZnCl4", "space_group": "Pna2_1", "property": "piezoelectric response", "method": {"name": "r²SCAN+rVV10, from the Berry phases and stresses of strained cells, the Born charges and the vibrations at Γ, at 0 K, with the response to a field in r²SCAN", "program": "dft", "known_error": "In our tests of r²SCAN on three crystals like wurtzite, d₃₃ was 2 to 20% from the measured one, and a soft crystal's coefficients, or those whose electrons' and atoms' parts largely cancel, can be much further off."}, "notes": ["The remaining notes are on the crystal's structure and ground state.", "The gap of a halide in r²SCAN+rVV10 is typically 25 to 35% too narrow, by our tests."], "values": {"largest_longitudinal_e_C_per_m2": null, "largest_longitudinal_d_pC_per_N": null, "largest_shear_d_pC_per_N": null, "size_of_hydrostatic_d_pC_per_N": null, "largest_longitudinal_g_mV_m_per_N": null, "largest_thickness_coupling_k2_percent": null, "largest_shear_thickness_coupling_k2_percent": null, "largest_clamped_film_e31f_C_per_m2": null, "largest_harvesting_figure_GPa": null, "e_C_per_m2": null, "d_pC_per_N": null}, "structure": {"cell": {"a": 8.83, "b": 12.405, "c": 7.012}, "sites": [["K", "4a", 0.0192, 0.1787, 0], ["K", "4a", 0.1156, 0.4304, 0.4989], ["Zn", "4a", 0.2162, 0.0746, 0.4978], ["Cl", "4a", 0.0362, 0.9205, 0.9932], ["Cl", "4a", 0.1766, 0.6534, 0.7417], ["Cl", "4a", 0.1861, 0.4051, 0.9982], ["Cl", "4a", 0.1785, 0.6542, 0.2541]], "relaxed_in": "r²SCAN+rVV10", "starting_structure": "a calculated one from the Materials Project"}, "ground_state": {"method": "r²SCAN+rVV10", "program": "dft", "energy_above_hull_meV_per_atom": 8, "magnetic_order": "none"}, "notes_on_the_results": {"notes": ["No reliable coefficients were found. A vibration at Γ is imaginary, at 35i cm⁻¹, so in r²SCAN+rVV10 the crystal would distort, unless zero-point motion or heat holds it. The response to a strain is given only at a minimum. That vibration's kinetic energy is 79% Cl and 19% K. Moving the atoms along the vibration at 35i cm⁻¹ would lower the space group to P2_1.", "The remaining notes are on the crystal's structure and ground state.", "The crystal's structure is within 0.1 Å of space group Pnma.", "The crystal lies 8 meV per atom above another structure of this formula, in space group Pna2_1."]}, "run_times": {"this_property": ["r²SCAN+rVV10 finite-difference Γ-point phonons with their ground state (28 atoms, 18 k-points): 4.5 min on 16 vCPUs (Intel Xeon).", "r²SCAN DFPT permittivity and Born charges with their ground state (28 atoms, 18 k-points, further k-points of its own for the field's response): 54 s on 16 vCPUs (Intel Xeon).", "Together these used 87 vCPU-minutes."]}}